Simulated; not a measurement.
{"formula": "CaMgAmNbO6", "space_group": "Pc", "property": "relaxed structure and formation energy", "method": {"name": "r²SCAN", "program": "dft", "known_error": "On compounds of Pa to Cm in our tests, with or without rVV10, it missed over 50 measured formation enthalpies by 0.07 to 0.08 eV per atom and 147 volumes by 2.2% on average."}, "notes": ["DFT took every step of the relaxation. No distortion of lower symmetry was looked for, except any that an order of spins or orbitals brings, so the crystal may be unstable against one.", "The values with spin–orbit coupling rest on a further run, with no atom moved and the spins started along c. All the others leave it out. With Pa to Cm we haven't tested the coupling's effect on the formation energy against measurement, and it can differ much between functionals and between programs.", "The hull is built from a list of measured and predicted phases of these elements, in the same method. Most of those were relaxed by a learned potential and then loosely by DFT, which in a few left the potential's cell as it was.", "In our tests the cohesive energies of 22 transition metals missed by 0.4 eV per atom on average, and a compound carries its elements' errors in proportion.", "In our tests the cohesive energies of Th to Cm missed by up to 1 eV per atom.", "The density takes Am's mass number as 243.", "A label such as O1 counts that element's sites, in the structure's order.", "Our list of phases has no other structure of this formula, so none was compared.", "Nearly all the compounds of Am from which the hull is built are copies of like elements' compounds, so a missing competing phase is likelier than usual.", "A partly filled 5f shell has several states in r²SCAN, and a calculation can end in one that is up to 0.1 eV per atom above the lowest, with another gap and another ranking of the magnetic orders. In our tests against measurement, r²SCAN bound trivalent americium too weakly, by about 0.8 eV for each Am atom, and tetravalent by 0.4. So it can make americium divalent where it really isn't.", "The moments on americium are the spins alone, without the orbital moment. In trivalent americium, the usual kind, the orbital moment cancels the spin, so americium may really have no moment.", "Americium has no stable isotope, so this crystal is radioactive.", "Its two gaps alone don't show whether spin–orbit coupling has inverted the bands.", "With spin–orbit coupling a gap in r²SCAN is usually too narrow, unless the bands are inverted, so it needn't be nearer the real one than the gap without.", "r²SCAN can choose the wrong magnetic order, or give one to a crystal that really has none."], "values": {"formation_energy_eV_per_atom": -3.172, "energy_above_hull_meV_per_atom": 16, "cohesive_energy_eV_per_atom": 6.13, "band_gap_eV": 0.47, "gap_is_direct": false, "least_direct_gap_eV": 0.62, "density_g_per_cm3": 6.83, "volume_Å3_per_atom": 12.07, "magnetic_order": "ferromagnetic", "kind_of_order_is_decided_in_this_method": true, "net_moment_μB_per_formula_unit": 6.0, "formation_energy_with_spin_orbit_eV_per_atom": -3.186, "band_gap_with_spin_orbit_eV": 0.34, "dimensions_of_bonding": 3, "is_polar": true, "nearest_neighbours_Å": {"Nb–O": 1.97, "Mg–O": 2.06, "Am–O": 2.31, "Ca–O": 2.35}, "neighbours": {"Ca": "8 O at 2.35 to 2.71 Å [1 more O at 3.20 Å]", "Mg": "6 O at 2.06 to 2.11 Å [MgO₆ octahedron, angles 87 to 94°]", "Am": "8 O at 2.31 to 2.76 Å [2 more O at 3.25 to 3.28 Å]", "Nb": "6 O at 1.97 to 2.01 Å [NbO₆ octahedron]", "O1 and O3": "1 Nb at 1.99 to 2.01 Å, 1 Mg at 2.08 Å, 1 Am at 2.33 Å and 2 Ca at 2.67 to 2.71 Å", "O2 and O6": "1 Nb at 1.98 to 1.99 Å, 1 Mg at 2.10 to 2.11 Å, 1 Ca at 2.37 Å and 2 Am at 2.63 to 2.76 Å", "O4 and O5": "1 Nb at 1.97 to 2.01 Å, 1 Mg at 2.06 Å, 1 Ca at 2.35 to 2.40 Å and 1 Am at 2.31 to 2.45 Å"}, "shortest_distances_of_other_pairs_Å": {"Ca–Mg": 3.19, "Ca–Nb": 3.19, "Mg–Am": 3.2, "Am–Nb": 3.23, "Ca–Am": 3.86, "Mg–Nb": 3.9}, "lowest_mixture_of_other_formulas": [{"formula": "Ca3MgNb2O9", "space_group": "P2_1/c", "share_of_atoms": 0.5, "formation_energy_eV_per_atom": -3.217, "structure_is_by_analogy": true}, {"formula": "Am3NbO7", "space_group": "Cmcm", "share_of_atoms": 0.367, "formation_energy_eV_per_atom": -3.226, "structure_is_by_analogy": true}, {"formula": "MgO", "space_group": "Fm-3m", "share_of_atoms": 0.133, "formation_energy_eV_per_atom": -2.973, "structure_is_from": "the Materials Project"}], "energy_above_that_mixture_meV_per_atom": 16}, "structure": {"cell": {"a": 5.48, "b": 5.63, "c": 9.536, "beta": 124.89}, "sites": [["Ca", "2a", 0, 0.199, 0], ["Mg", "2a", 0.2414, 0.2487, 0.7504], ["Am", "2a", 0.483, 0.2973, 0.4972], ["Nb", "2a", 0.7406, 0.2481, 0.2488], ["O", "2a", 0.0864, 0.0572, 0.2969], ["O", "2a", 0.4021, 0.4371, 0.2104], ["O", "2a", 0.5088, 0.0524, 0.7026], ["O", "2a", 0.5841, 0.2773, 0.0055], ["O", "2a", 0.8943, 0.2158, 0.4961], ["O", "2a", 0.9804, 0.4591, 0.7986]], "relaxed_in": "r²SCAN", "before_relaxation": {"source": "a guess, made by putting other elements into another crystal's structure, with its cell estimated from like compounds, by learned potentials and a fit to DFT's volumes", "space_group": "Pc", "cell": {"a": 5.453, "b": 5.654, "c": 9.511, "beta": 124.78}, "sites": [["Ca", "2a", 0, 0.1978, 0], ["Mg", "2a", 0.2351, 0.2468, 0.7484], ["Am", "2a", 0.4691, 0.3118, 0.4959], ["Nb", "2a", 0.7354, 0.2455, 0.2478], ["O", "2a", 0.09, 0.0589, 0.3015], ["O", "2a", 0.3949, 0.4463, 0.2002], ["O", "2a", 0.4936, 0.0486, 0.6917], ["O", "2a", 0.5885, 0.2871, 0.0038], ["O", "2a", 0.8741, 0.2133, 0.4936], ["O", "2a", 0.9875, 0.462, 0.804]]}}, "notes_on_the_results": {"notes": ["Through its 8 O, Ca shares faces with 1 Mg and 1 Nb, edges with 2 Mg, 4 Am and 2 Nb, and corners with 4 Ca, 1 Mg, 2 Am and 1 Nb. Through its 6 O, Mg shares faces with 1 Ca and 1 Am, edges with 2 Ca and 2 Am, and corners with 1 Ca, 1 Am and 6 Nb. Through its 8 O, Am shares faces with 1 Mg and 1 Nb, edges with 4 Ca, 2 Mg and 2 Nb, and corners with 2 Ca, 1 Mg, 4 Am and 1 Nb. Through its 6 O, Nb shares faces with 1 Ca and 1 Am, edges with 2 Ca and 2 Am, and corners with 1 Ca, 6 Mg and 1 Am.", "The formation energy is relative to fcc Ca, hcp Mg, distorted double hcp Am (antiferromagnetic in r²SCAN, unlike the real metal), bcc Nb and O₂ molecules.", "The relaxed crystal is itself among the listed phases, one built by analogy with a form of CaSmMgNbO₆.", "The band gap is indirect, from Γ to the zone-boundary point k = (0, 0.5, 0). Both edges of the gap belong to the majority spin. The least direct gap within one spin lies at a point near k = (0, 0.31, 0). r²SCAN puts the filled 5f levels of americium too high and the empty ones too low, so the real gap may be much wider than r²SCAN's, as it was by 1.5 to 2 eV in our tests of three dioxides. Here k is in the reciprocal axes of the conventional cell."]}, "run_times": {"relaxation_and_ground_state": ["r²SCAN single point (20 atoms, 36 k-points, spin-polarised): 2.5 min on 4 vCPUs (Intel Xeon).", "r²SCAN single point, 19 runs (spin-polarised): from 31 s (20 atoms, 60 k-points, light settings) to 21 min (80 atoms, 48 k-points) on 16 vCPUs (Intel Xeon), summing to 42 min.", "r²SCAN relaxation (20 atoms, 72 k-points, spin-polarised, 9 steps): 6.5 min on 16 vCPUs (Intel Xeon).", "r²SCAN single point with band energies, 3 runs (20 atoms, spin-polarised): from 46 s (60 k-points, bands at 18 k-points) to 4.5 min (192 k-points, bands at 164 k-points) on 16 vCPUs (Intel Xeon), summing to 8.2 min.", "r²SCAN+SOC single point with band energies, 2 runs (20 atoms, 60 k-points): 6.0 min (bands at 18 k-points) and 37 min (with a search for the band edges over many further k-points) on 16 vCPUs (Intel Xeon).", "Together these used 27 vCPU-hours."]}}